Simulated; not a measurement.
{"formula": "Y2ScTe4", "space_group": "C2/m", "property": "magnetic ground state among collinear orders", "method": {"name": "r²SCAN+rVV10", "program": "dft", "known_error": "On metals with no moment on V to Ni or in an f shell in our tests, it told rightly whether a magnet has a net moment or is an antiferromagnet in 4 of 7, gave moments to 7 of 18 that have no magnetic order, and made weak magnets' moments several times too large. Its competing phases and elements may have used one too. Put on one zero, their energies agreed within 0.13 meV per atom in nine of ten, but about one magnetic run in fifty ended in another state."}, "notes": ["The moments are spins alone, and a site's is that within a sphere whose radius is about 0.4 of its atom's shortest bond.", "The values with spin–orbit coupling rest on a further run, with no atom moved and the spins started along c. All the others leave it out."], "caution": "Some of these results are doubtful; see the notes after them.", "values": {"magnetic_order": "antiferromagnetic", "kind_of_order_is_decided_in_this_method": true, "net_moment_μB_per_formula_unit": 0.0, "site_moments_μB": {"Y": [0.06, -0.06], "Sc": [0.3, -0.3]}, "with_spin_orbit": {"sizes_of_spin_moments_μB": {"Sc": 0.29}}, "without_it_on_the_same_k_points": {"sizes_of_spin_moments_μB": {"Sc": 0.29}}, "list_of_orders": [{"order": "the ground state's order (spins opposed in none of the Sc–Sc pairs at 4.28 Å, all at 7.52 Å and all at 8.10 Å)", "energy_meV_per_magnetic_atom": -8.3}, {"order": "spins opposed in all of the Sc–Sc pairs at 4.28 Å, none at 7.52 Å and half at 8.10 Å", "energy_meV_per_magnetic_atom": -7.3}, {"order": "spins opposed in none of the Sc–Sc pairs at 4.28 Å, all at 7.52 Å and none at 8.10 Å", "energy_meV_per_magnetic_atom": -5.1}, {"order": "parallel spins (0.3 μB on only half of the Sc)", "energy_meV_per_magnetic_atom": -2.5}, {"order": "parallel spins", "energy_meV_per_magnetic_atom": 0}]}, "structure": {"cell": {"a": 15.623, "b": 4.276, "c": 7.52, "beta": 118.29}, "sites": [["Y", "4i", 0.2581, 0, 0.2726], ["Sc", "2a", 0, 0, 0], ["Te", "4i", 0.1132, 0, 0.4401], ["Te", "4i", 0.3761, 0, 0.036]], "relaxed_in": "r²SCAN+rVV10", "starting_structure": "a calculated one from the Alexandria database"}, "ground_state": {"method": "r²SCAN+rVV10", "program": "dft", "energy_above_hull_meV_per_atom": 23}, "notes_on_the_results": {"notes": ["By their coarse meshes of k-points, the list's energies can be several meV off.", "Spins are parallel out to 4.28 Å, and opposed in all of the Sc–Sc pairs at 7.52 Å and in all at 8.10 Å. DFT often gives a metal weak moments that the real one lacks, so this one's may not be real.", "This is the lowest state found from seven collinear starts. The list's distances and energies, per Sc, are from rougher runs with fewer k-points, on the structure relaxed from parallel spins. With the full k-points, and relaxed only where that promised a gain, this state lies 7.7 meV per Sc below the state that is the list's zero. Relaxing this order promised next to no gain, so its structure is the one to which the parallel start relaxed. The list leaves out further states, from −0.6 up."]}}